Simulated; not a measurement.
{"molecule": "CH2F2", "what": "The cross section and rate for the ionisation of difluoromethane by electrons, with its polarisability, in the gas", "formula": "CH2F2", "about": "Each species is calculated as one molecule in vacuum, in its lowest form found. Molecules are chosen to fill series, and some have never been made.", "series": ["The ions of MH2F2, in the gas", "The ions of CF2X2, in the gas", "The ions of CH2X2, in the gas", "The ions of CHₙF2, in the gas", "The ions of CH₄₋ₙFₙ, in the gas", "The ions of CH2Fₙ, in the gas"], "method": {"structure": "The lowest form found of the neutral, a singlet, from starts that the learned potential OrbMol-v2 proposed. It was relaxed in ωB97X-D3(BJ), in PySCF.", "cross_section": "The binary-encounter-Bethe (BEB) model of Kim and Rudd (Phys. Rev. A 50, 3954), a formula with no fitted constant, on the binding and kinetic energies of Hartree–Fock orbitals from PySCF 2.15.1. Those are in def2-TZVP. The level with the largest share (98%) of the orbital that ωB97X-D3(BJ)'s ion lacks is moved to ωB97M-V's vertical ionisation energy, as is any that lies above that, and the others keep Hartree–Fock's energies, which are often too deep. The rates depend strongly on those levels, so they're rougher than the peak. It's the total over all the ions that a collision gives, but leaves out excitation followed by autoionisation. Orbitals of like energies are listed together.", "on_G₀W₀'s_levels": "The same sum, on ωB97X-D3(BJ)'s orbitals in that basis, with their binding energies from PySCF's G₀W₀ (density-fitted, by analytic continuation), and with no level moved. Each estimates a band of the photoelectron spectrum, without spin–orbit coupling, though beyond about 20 eV a real band often breaks up into satellites. Levels that DFT puts deeper than 40 eV only keep DFT's energies, and are marked so. A level's make-up is Löwdin's, in the free atoms' orbitals.", "dipole_and_polarisability": "ωB97M-V without its VV10 term, in PySCF, with all electrons in x2c-TZVPPall and diffuse functions. The polarisability is the electronic part alone, from the dipole in small static fields."}, "checks_against_measurements": ["On 13 measured peak cross sections of main-group molecules (etchants, CO2 and halides of Si, Ga, Ge and Sn), BEB on Hartree–Fock's levels is off by a mean of 1.54 Å² (20.6%), and it misses the limits that were set beforehand (20% in values, 50% in their differences, and 85% of those with the right sign). Its mean signed error is -9.8%, and its largest is 3.71 Å². Its differences between related molecules are 38% off, and 10 of the 11 that are clearly not zero have the right sign. On those 13, BEB on G₀W₀'s levels is off by 22.7%, and misses the limits too. On 7 more (alcohols, oxides of nitrogen and C2H2), which are too few to judge, the two are off by 12.5% and 20.6%, or 16.1% and 19.5% with a rough value for SiMe4.", "The rates, and the cross sections away from the peak, aren't checked.", "On 240 measured photoelectron bands up to 20 eV, of 50 small closed-shell molecules with no metal (matched in order), G₀W₀ is off by a mean of 0.24 eV (1.6%) and at most 1.0 eV, which passes the limit of 3% that was set beforehand. On 58 measured first bands of closed shells, many with heavy atoms, G₀W₀ is off by a mean of 0.15 eV (1.3%) and at most 0.5 eV, which passes the limit of 3% that was set beforehand. Radicals' aren't checked.", "On 16 measured polarisabilities (of hydrides, halides, three metallocenes and OsO4), ωB97M-V is off by a mean of 0.31 Å³ (3.6%), which passes the limit of 6% that was set beforehand, as do its trends. Its mean signed error is -2.2%, and its largest is 0.93 Å³. Its differences between related molecules are 11% off, and 23 of the 23 that are clearly not zero have the right sign."], "doubts": ["Some of these results are doubtful; see the notes after them."], "vertical_ionisation_energy_eV": {"ωB97M-V": 13.12, "PBE0-D3(BJ)": 12.98, "r²SCAN-D4": 12.66, "B2GP-PLYP-D3(BJ)": 13.26, "CCSD(T)": 13.5}, "Hartree–Fock_orbitals_[binding_eV,kinetic_eV,electrons]": [[14.6, 59.3, 2, "moved to the ionisation energy"], [16.9, 72.9, 2], [17.2, 91.4, 2], [18.1, 87.7, 2], [20.5, 77.8, 2], [20.9, 64.7, 2], [21.1, 55.9, 2], [26.4, 61.6, 2], [43.5, 105.5, 2], [45.1, 95.7, 2], [310.4, 436.3, 2], [715.9, 1013.4, 4]], "BEB_cross_section_Å²": {"15 eV": 0.0893, "20 eV": 0.475, "30 eV": 1.75, "50 eV": 3.27, "70 eV": 3.93, "100 eV": 4.23, "200 eV": 3.88, "500 eV": 2.55, "1000 eV": 1.62}, "its_peak": {"eV": 112, "Å²": 4.25}, "BEB_rate_coefficient_for_Maxwellian_electrons_m³_per_s": {"kT = 2 eV": {"value": 1.3e-17, "with_the_methods'_highest_and_lowest_ionisation_energies": [1.1e-17, 1.7e-17]}, "kT = 3 eV": {"value": 1.9e-16, "with_the_methods'_highest_and_lowest_ionisation_energies": [1.7e-16, 2.2e-16]}, "kT = 5 eV": {"value": 2.1e-15, "with_the_methods'_highest_and_lowest_ionisation_energies": [1.9e-15, 2.2e-15]}, "kT = 10 eV": {"value": 1.7e-14, "with_the_methods'_highest_and_lowest_ionisation_energies": [1.6e-14, 1.7e-14]}}, "on_G₀W₀'s_levels": {"G₀W₀_levels_[binding_eV,kinetic_eV,electrons,make-up]": [[13.5, 67.5, 2, "57% F 2p, 25% H 1s"], [15.2, 92.7, 2, "99% F 2p"], [15.5, 78.8, 2, "82% F 2p"], [15.9, 88.4, 2, "100% F 2p"], [19.0, 79.9, 2, "78% F 2p"], [19.2, 61.7, 2, "58% F 2p, 25% C 2p"], [19.4, 48.1, 2, "42% C 2p, 40% F 2p"], [24.0, 63.6, 2, "31% C 2s, 30% F 2p"], [37.7, 106.1, 2, "84% F 2s"], [39.4, 94.4, 2, "73% F 2s"], [284.0, 435.7, 2, "99% C 1s", "DFT's"], [674.1, 1012.8, 4, "100% F 1s", "DFT's"]], "BEB_cross_section_Å²": {"15 eV": 0.0584, "20 eV": 0.637, "30 eV": 2.13, "50 eV": 3.79, "70 eV": 4.47, "100 eV": 4.77, "200 eV": 4.32, "500 eV": 2.82, "1000 eV": 1.79}, "its_peak": {"eV": 108, "Å²": 4.78}, "BEB_rate_coefficient_for_Maxwellian_electrons_m³_per_s": {"kT = 2 eV": 1.4e-17, "kT = 3 eV": 2.3e-16, "kT = 5 eV": 2.5e-15, "kT = 10 eV": 2e-14}, "agreement": "Its first level, at 13.54 eV, is 3% above ωB97M-V's vertical ionisation energy. Its peak is 12% above that on Hartree–Fock's levels, and its rate at kT = 3 eV is 20% above theirs."}, "in_ωB97M-V": {"dipole_moment_D": 1.95, "mean_polarisability_Å³": 2.65}, "atoms_in_ωB97X-D3(BJ)_Å": "C 0.000 0.000 0.000; H 0.903 -0.514 -0.340; H 0.129 1.080 0.106; F -0.368 -0.515 1.203; F -0.998 -0.235 -0.893", "notes_on_the_results": {"doubts": ["ωB97M-V is 0.38 eV from CCSD(T) for the vertical ionisation energy, so the main value is unsure."]}, "run_times": ["ωB97X-D3(BJ) relaxations of a neutral species, with its vibrations, and its single points in four functionals and with spin–orbit coupling, and its ions at that structure, its Hartree–Fock orbitals and its dipole in small fields, in PySCF (5 atoms): 65 s on 4 vCPUs (AMD EPYC).", "ωB97X-D3(BJ) single points of a neutral and its cation, with the neutral's Hartree–Fock orbitals and G0W0 levels, in PySCF (5 atoms): 13 s on 4 vCPUs (AMD EPYC)."]}